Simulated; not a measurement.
{"formula": "Sr2(C2HO4)2(C2O4)·2H2O", "space_group": "P2_1/c", "property": "spin–orbit splittings at the band edges", "method": {"name": "r²SCAN with spin–orbit coupling", "program": "dft", "known_error": "In our tests on 11 semiconductors with no atom heavier than tellurium, r²SCAN's split-off energies were typically 5% under the measured ones (in Carrier and Wei, arXiv:cond-mat/0403409), while its gaps are usually too narrow, and its spin splittings have had only one test against measurement (Sakano et al., arXiv:1205.3005)."}, "notes": ["The bands, and so the gap, were made self-consistent with spin–orbit coupling, with no atom moved.", "The crystal has an inversion, which with time reversal keeps every level twofold, so no band's spins are split.", "Coordinates of k are in the reciprocal axes of the conventional cell.", "The remaining notes are on the crystal's structure and ground state.", "The gap in r²SCAN+rVV10 is typically 20 to 30% too narrow, by our tests."], "structure": {"cell": {"a": 5.711, "b": 16.817, "c": 7.912, "beta": 127.99}, "sites": [["Sr", "4e", 0.1476, 0.0818, 0.3795], ["H", "4e", 0.1712, 0.6037, 0.8697], ["H", "4e", 0.2438, 0.5695, 0.7167], ["H", "4e", 0.3508, 0.7463, 0.3559], ["C", "4e", 0.0599, 0.2381, 0.633], ["C", "4e", 0.3192, 0.2212, 0.1531], ["C", "4e", 0.4905, 0.518, 0.5859], ["O", "4e", 0.01, 0.1671, 0.5785], ["O", "4e", 0.0754, 0.7182, 0.3232], ["O", "4e", 0.2565, 0.5554, 0.5166], ["O", "4e", 0.2846, 0.5635, 0.8575], ["O", "4e", 0.2925, 0.0073, 0.7209], ["O", "4e", 0.3733, 0.1508, 0.1956], ["O", "4e", 0.4661, 0.2291, 0.6219]], "relaxed_in": "r²SCAN+rVV10", "starting_structure": "a measured one, of the deuterated compound, from the Crystallography Open Database"}, "values": {"r²SCAN_gap_without_the_coupling_eV": 3.23, "r²SCAN_gap_with_the_coupling_eV": 3.23, "valence_top_at": "zone-boundary point k = (0, 0, 0.5)", "conduction_bottom_at": "Γ", "valence_spin_splitting_meV": 0, "valence_spin_splitting_coefficient_α_eV_Å": 0, "conduction_spin_splitting_meV": 0, "conduction_spin_splitting_coefficient_α_eV_Å": 0}, "ground_state": {"method": "r²SCAN+rVV10", "program": "dft", "energy_above_hull_meV_per_atom": 53, "magnetic_order": "none"}, "notes_on_the_results": {"notes": ["Without the coupling, neither edge is a threefold level that lies clear of the other bands, so no split-off energy is given."]}, "run_times": {"this_property": ["r²SCAN single point, 2 runs (56 atoms): 9 s (16 k-points) and 19 s (72 k-points) on 16 vCPUs (AMD EPYC).", "r²SCAN single point with band energies, 3 runs (56 atoms, 16 k-points): from 14 s (bands at 17 k-points) to 26 s (bands at 54 k-points) on 16 vCPUs (AMD EPYC), summing to 56 s.", "r²SCAN+SOC single point with band energies (56 atoms, 16 k-points, with a search for the band edges over many further k-points): 32 s on 16 vCPUs (AMD EPYC).", "Together these used 31 vCPU-minutes."]}}